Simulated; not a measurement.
{"formula": "C36H30N4", "space_group": "P-1", "property": "spin–orbit splittings at the band edges", "method": {"name": "r²SCAN with spin–orbit coupling", "program": "dft", "known_error": "In our tests on 11 semiconductors with no atom heavier than tellurium, r²SCAN's split-off energies were typically 5% under the measured ones (in Carrier and Wei, arXiv:cond-mat/0403409), while its gaps are usually too narrow, and its spin splittings have had only one test against measurement (Sakano et al., arXiv:1205.3005)."}, "notes": ["The bands, and so the gap, were made self-consistent with spin–orbit coupling, with no atom moved.", "The crystal has an inversion, which with time reversal keeps every level twofold, so no band's spins are split.", "Coordinates of k are in the reciprocal axes of the conventional cell."], "caution": "The crystal's structure or ground state is in some doubt; see the notes after the results.", "structure": {"cell": {"a": 6.779, "b": 9.393, "c": 10.614, "alpha": 96.45, "beta": 97.2, "gamma": 94.26}, "sites": [["C", "2i", -0.0071, 0.2006, 0.0557], ["C", "2i", 0.0216, 0.4406, 0.616], ["C", "2i", 0.071, 0.6445, 0.4994], ["C", "2i", 0.0901, 0.5798, 0.6157], ["C", "2i", 0.123, 0.8535, 0.3846], ["C", "2i", 0.1416, 0.7875, 0.4984], ["C", "2i", 0.2101, 0.2617, 0.0575], ["C", "2i", 0.2164, 0.3594, 0.9521], ["C", "2i", 0.2376, 0.8746, 0.6096], ["C", "2i", 0.2901, 0.3395, 0.1899], ["C", "2i", 0.2989, 0.2606, 0.2945], ["C", "2i", 0.3403, 0.138, 0.0275], ["C", "2i", 0.3592, 0.4846, 0.2117], ["C", "2i", 0.3804, 0.3219, 0.4179], ["C", "2i", 0.3937, 0.241, 0.5243], ["C", "2i", 0.4444, 0.5511, 0.3337], ["C", "2i", 0.4564, 0.4686, 0.4382], ["C", "2i", 0.4772, 0.3017, 0.6438], ["H", "2i", 0.0205, 0.874, 0.8734], ["H", "2i", 0.0367, 0.3921, 0.7041], ["H", "2i", 0.0638, 0.857, 0.0385], ["H", "2i", 0.1023, 0.7126, 0.9247], ["H", "2i", 0.1613, 0.6436, 0.7033], ["H", "2i", 0.1186, 0.4463, 0.9625], ["H", "2i", 0.1666, 0.294, 0.8604], ["H", "2i", 0.2444, 0.1477, 0.2803], ["H", "2i", 0.2878, 0.0813, 0.9323], ["H", "2i", 0.3377, 0.0608, 0.0968], ["H", "2i", 0.3364, 0.1286, 0.5083], ["H", "2i", 0.3672, 0.4074, 0.9492], ["H", "2i", 0.3498, 0.5501, 0.1337], ["H", "2i", 0.496, 0.1796, 0.0295], ["H", "2i", 0.486, 0.2373, 0.7228], ["N", "2i", 0.1083, 0.9081, 0.2916], ["N", "2i", 0.3193, 0.9474, 0.6992]], "relaxed_in": "r²SCAN+rVV10", "starting_structure": "a measured one from the Crystallography Open Database"}, "values": {"r²SCAN_gap_without_the_coupling_eV": 0.69, "r²SCAN_gap_with_the_coupling_eV": 0.69, "valence_top_at": "near k = (−0.42, 0.5, 0.25)", "conduction_bottom_at": "near k = (−0.21, 0.04, 0.08)", "valence_spin_splitting_meV": 0, "valence_spin_splitting_coefficient_α_eV_Å": 0, "conduction_spin_splitting_meV": 0, "conduction_spin_splitting_coefficient_α_eV_Å": 0}, "ground_state": {"method": "r²SCAN+rVV10", "program": "dft", "energy_above_hull_meV_per_atom": 197, "magnetic_order": "none"}, "notes_on_the_results": {"notes": ["Without the coupling, neither edge is a threefold level that lies clear of the other bands, so no split-off energy is given.", "The remaining notes are on the crystal's structure and ground state.", "Its volume ends 8% smaller than in the measured structure from which it began. The calculation leaves out thermal and zero-point expansion.", "In our tests on crystals of molecules, so narrow a gap in r²SCAN+rVV10 was typically 25 to 40% narrower than HSE06's, which may itself be too narrow."]}, "run_times": {"this_property": ["r²SCAN single point, 2 runs (70 atoms): 11 s (60 k-points) and 18 s (18 k-points) on 16 vCPUs.", "r²SCAN single point with band energies, 3 runs (70 atoms, 40 k-points): from 15 s (bands at 61 k-points) to 22 s (bands at 15 k-points) on 16 vCPUs, summing to 58 s.", "r²SCAN+SOC single point with band energies (70 atoms, 24 k-points, with a search for the band edges over many further k-points): 58 s on 16 vCPUs (Intel Xeon).", "Together these used 39 vCPU-minutes."]}}